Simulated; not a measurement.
{"series": "Ions by the loss of CF3 from M(CF3), in the gas", "what_changes": "the central atom, M", "about": "These values are gathered from the members' own records, and the series may have further members that aren't given here. A pair of members is compared in the methods that have both. The methods disagree on it if two put it in opposite orders, each by more than any stated margin, and it's otherwise too close to tell if one is within that margin. Signs are counted likewise. A percentage is null where the mean size is within the margin. Agreement between methods doesn't show that they're right.", "quantities": [{"quantity": "the threshold at 0 K of dissociative attachment, with the electron on what is lost, in eV", "methods_and_checks": ["A threshold is the least energy that an electron has to bring for the parts at rest, with no barrier or resonance calculated, and a negative one means that the step gives out energy. Single points in PySCF, in a triple-zeta basis with diffuse functions (quadruple zeta for CCSD(T)), on ωB97X-D3(BJ) structures, with a shared spin–orbit shift and, unless the value is vertical, zero-point energy. A member may never have been made. Each ion has the lowest form that any start reached. Other isomers weren't searched for, and may lie lower. Thresholds of attachment aren't checked against measurements."], "members": [{"member": "e⁻ + Zn(CF3) → Zn + CF3⁻", "ωB97M-V": -1.1, "PBE0-D3(BJ)": -0.82, "r²SCAN-D4": -0.75, "B2GP-PLYP-D3(BJ)": -1.0, "CCSD(T)": -1.01}, {"member": "e⁻ + B(CF3) → B + CF3⁻", "ωB97M-V": 1.62, "PBE0-D3(BJ)": 1.69, "r²SCAN-D4": 1.54, "B2GP-PLYP-D3(BJ)": 1.57, "CCSD(T)": 1.61}, {"member": "e⁻ + Al(CF3) → Al + CF3⁻", "ωB97M-V": 1.37, "PBE0-D3(BJ)": 1.35, "r²SCAN-D4": 1.27, "B2GP-PLYP-D3(BJ)": 1.35, "CCSD(T)": 1.33}, {"member": "e⁻ + Ga(CF3) → Ga + CF3⁻", "ωB97M-V": 1.0, "PBE0-D3(BJ)": 1.13, "r²SCAN-D4": 1.08, "B2GP-PLYP-D3(BJ)": 1.1, "CCSD(T)": 1.04}, {"member": "e⁻ + In(CF3) → In + CF3⁻", "ωB97M-V": 0.67, "PBE0-D3(BJ)": 0.8, "r²SCAN-D4": 0.75, "B2GP-PLYP-D3(BJ)": 0.77, "CCSD(T)": 0.7}, {"member": "e⁻ + Si(CF3) → Si + CF3⁻", "ωB97M-V": 1.1, "PBE0-D3(BJ)": 1.22, "r²SCAN-D4": 1.15, "B2GP-PLYP-D3(BJ)": 1.1, "CCSD(T)": 1.06}, {"member": "e⁻ + Ge(CF3) → Ge + CF3⁻", "note": "One determinant may give only part of the spin–orbit lowering of the free Ge, so thresholds that produce it may be too high.", "ωB97M-V": 0.79, "PBE0-D3(BJ)": 0.98, "r²SCAN-D4": 0.95, "B2GP-PLYP-D3(BJ)": 0.88, "CCSD(T)": 0.79}, {"member": "e⁻ + Sn(CF3) → Sn + CF3⁻", "note": "One determinant may give only part of the spin–orbit lowering of the free Sn, so thresholds that produce it may be too high.", "ωB97M-V": 0.53, "PBE0-D3(BJ)": 0.69, "r²SCAN-D4": 0.66, "B2GP-PLYP-D3(BJ)": 0.61, "CCSD(T)": 0.53}, {"member": "e⁻ + P(CF3) → P + CF3⁻", "ωB97M-V": 0.89, "PBE0-D3(BJ)": 1.11, "r²SCAN-D4": 1.05, "B2GP-PLYP-D3(BJ)": 0.88, "CCSD(T)": 0.78}, {"member": "e⁻ + As(CF3) → As + CF3⁻", "ωB97M-V": 0.57, "PBE0-D3(BJ)": 0.8, "r²SCAN-D4": 0.78, "B2GP-PLYP-D3(BJ)": 0.6, "CCSD(T)": 0.47}, {"member": "e⁻ + Sb(CF3) → Sb + CF3⁻", "ωB97M-V": 0.3, "PBE0-D3(BJ)": 0.5, "r²SCAN-D4": 0.46, "B2GP-PLYP-D3(BJ)": 0.33, "CCSD(T)": 0.2}, {"member": "e⁻ + Se(CF3) → Se + CF3⁻", "ωB97M-V": 0.84, "PBE0-D3(BJ)": 1.1, "r²SCAN-D4": 1.08, "B2GP-PLYP-D3(BJ)": 0.87, "CCSD(T)": 0.81}, {"member": "e⁻ + Te(CF3) → Te + CF3⁻", "ωB97M-V": 0.37, "PBE0-D3(BJ)": 0.61, "r²SCAN-D4": 0.56, "B2GP-PLYP-D3(BJ)": 0.41, "CCSD(T)": 0.34}], "agreement": {"margin": 0.05, "all methods": {"on_each_member's_sign": {"agree": 13, "disagree": 0}, "on_each_pair's_order": {"agree": 70, "disagree": 1, "too_close_to_tell": 7}}, "PBE0-D3(BJ) against ωB97M-V": {"on_each_member's_sign": {"agree": 13, "disagree": 0}, "on_each_pair's_order": {"agree": 72, "disagree": 0, "too_close_to_tell": 6}, "mean_difference": 0.17, "mean_absolute_difference_as_percent_of_the_mean_size": 20.2, "mean_absolute_difference_in_changes_between_members_as_percent_of_their_mean_size": 14.0}, "r²SCAN-D4 against ωB97M-V": {"on_each_member's_sign": {"agree": 13, "disagree": 0}, "on_each_pair's_order": {"agree": 72, "disagree": 0, "too_close_to_tell": 6}, "mean_difference": 0.125, "mean_absolute_difference_as_percent_of_the_mean_size": 17.8, "mean_absolute_difference_in_changes_between_members_as_percent_of_their_mean_size": 20.4}, "B2GP-PLYP-D3(BJ) against ωB97M-V": {"on_each_member's_sign": {"agree": 13, "disagree": 0}, "on_each_pair's_order": {"agree": 73, "disagree": 0, "too_close_to_tell": 5}, "mean_difference": 0.04, "mean_absolute_difference_as_percent_of_the_mean_size": 6.1, "mean_absolute_difference_in_changes_between_members_as_percent_of_their_mean_size": 8.7}, "CCSD(T) against ωB97M-V": {"on_each_member's_sign": {"agree": 13, "disagree": 0}, "on_each_pair's_order": {"agree": 73, "disagree": 0, "too_close_to_tell": 5}, "mean_difference": -0.0231, "mean_absolute_difference_as_percent_of_the_mean_size": 5.6, "mean_absolute_difference_in_changes_between_members_as_percent_of_their_mean_size": 9.8}}}, {"quantity": "the threshold at 0 K of dissociative ionisation, in eV", "methods_and_checks": ["A threshold is the least energy that an electron has to bring for the parts at rest, with no barrier or resonance calculated, and a negative one means that the step gives out energy. Single points in PySCF, in a triple-zeta basis with diffuse functions (quadruple zeta for CCSD(T)), on ωB97X-D3(BJ) structures, with a shared spin–orbit shift and, unless the value is vertical, zero-point energy. A member may never have been made. Each ion has the lowest form that any start reached. Other isomers weren't searched for, and may lie lower. The check that follows covers only the members that are marked as within it. On 16 measured thresholds of dissociative ionisation (of halomethanes, three hydrides and three carbonyls), ωB97M-V is off by a mean of 0.25 eV (2.1%), which passes the limit of 3% that was set beforehand, as do its trends."], "members": [{"member": "e⁻ + Zn(CF3) → Zn⁺ + CF3 + 2 e⁻", "ωB97M-V": 10.17, "PBE0-D3(BJ)": 9.98, "r²SCAN-D4": 10.18, "B2GP-PLYP-D3(BJ)": 9.94, "CCSD(T)": 10.14}, {"member": "e⁻ + B(CF3) → B⁺ + CF3 + 2 e⁻", "ωB97M-V": 11.7, "PBE0-D3(BJ)": 11.83, "r²SCAN-D4": 11.81, "B2GP-PLYP-D3(BJ)": 11.68, "CCSD(T)": 11.61}, {"member": "e⁻ + Al(CF3) → Al⁺ + CF3 + 2 e⁻", "ωB97M-V": 8.87, "PBE0-D3(BJ)": 8.94, "r²SCAN-D4": 8.93, "B2GP-PLYP-D3(BJ)": 8.88, "CCSD(T)": 9.06}, {"member": "e⁻ + Ga(CF3) → Ga⁺ + CF3 + 2 e⁻", "ωB97M-V": 8.75, "PBE0-D3(BJ)": 8.67, "r²SCAN-D4": 8.74, "B2GP-PLYP-D3(BJ)": 8.7, "CCSD(T)": 8.78}, {"member": "e⁻ + In(CF3) → In⁺ + CF3 + 2 e⁻", "ωB97M-V": 8.27, "PBE0-D3(BJ)": 8.12, "r²SCAN-D4": 8.16, "B2GP-PLYP-D3(BJ)": 8.16, "CCSD(T)": 8.22}, {"member": "e⁻ + Si(CF3) → Si⁺ + CF3 + 2 e⁻", "ωB97M-V": 10.83, "PBE0-D3(BJ)": 10.91, "r²SCAN-D4": 10.95, "B2GP-PLYP-D3(BJ)": 10.75, "CCSD(T)": 10.94}, {"member": "e⁻ + Ge(CF3) → Ge⁺ + CF3 + 2 e⁻", "ωB97M-V": 10.29, "PBE0-D3(BJ)": 10.3, "r²SCAN-D4": 10.41, "B2GP-PLYP-D3(BJ)": 10.25, "CCSD(T)": 10.35}, {"member": "e⁻ + Sn(CF3) → Sn⁺ + CF3 + 2 e⁻", "ωB97M-V": 9.4, "PBE0-D3(BJ)": 9.34, "r²SCAN-D4": 9.42, "B2GP-PLYP-D3(BJ)": 9.33, "CCSD(T)": 9.43}, {"member": "e⁻ + P(CF3) → P⁺ + CF3 + 2 e⁻", "ωB97M-V": 12.98, "PBE0-D3(BJ)": 13.12, "r²SCAN-D4": 13.17, "B2GP-PLYP-D3(BJ)": 12.88, "CCSD(T)": 13.03}, {"member": "e⁻ + As(CF3) → As⁺ + CF3 + 2 e⁻", "note": "One determinant may give only part of the spin–orbit lowering of the free As⁺, so thresholds that produce it may be too high.", "ωB97M-V": 12.02, "PBE0-D3(BJ)": 12.12, "r²SCAN-D4": 12.25, "B2GP-PLYP-D3(BJ)": 11.94, "CCSD(T)": 12.03}, {"member": "e⁻ + Sb(CF3) → Sb⁺ + CF3 + 2 e⁻", "note": "One determinant may give only part of the spin–orbit lowering of the free Sb⁺, so thresholds that produce it may be too high.", "ωB97M-V": 10.71, "PBE0-D3(BJ)": 10.73, "r²SCAN-D4": 10.83, "B2GP-PLYP-D3(BJ)": 10.59, "CCSD(T)": 10.68}, {"member": "e⁻ + Se(CF3) → Se⁺ + CF3 + 2 e⁻", "ωB97M-V": 12.39, "PBE0-D3(BJ)": 12.32, "r²SCAN-D4": 12.37, "B2GP-PLYP-D3(BJ)": 12.15, "CCSD(T)": 12.17}, {"member": "e⁻ + Te(CF3) → Te⁺ + CF3 + 2 e⁻", "ωB97M-V": 11.2, "PBE0-D3(BJ)": 11.1, "r²SCAN-D4": 11.09, "B2GP-PLYP-D3(BJ)": 10.96, "CCSD(T)": 10.96}], "agreement": {"margin": 0.05, "all methods": {"on_each_member's_sign": {"agree": 13, "disagree": 0}, "on_each_pair's_order": {"agree": 77, "disagree": 0, "too_close_to_tell": 1}}, "PBE0-D3(BJ) against ωB97M-V": {"on_each_member's_sign": {"agree": 13, "disagree": 0}, "on_each_pair's_order": {"agree": 78, "disagree": 0}, "mean_difference": -0.00769, "mean_absolute_difference_as_percent_of_the_mean_size": 0.9, "mean_absolute_difference_in_changes_between_members_as_percent_of_their_mean_size": 7.3}, "r²SCAN-D4 against ωB97M-V": {"on_each_member's_sign": {"agree": 13, "disagree": 0}, "on_each_pair's_order": {"agree": 78, "disagree": 0}, "mean_difference": 0.0562, "mean_absolute_difference_as_percent_of_the_mean_size": 0.9, "mean_absolute_difference_in_changes_between_members_as_percent_of_their_mean_size": 7.0}, "B2GP-PLYP-D3(BJ) against ωB97M-V": {"on_each_member's_sign": {"agree": 13, "disagree": 0}, "on_each_pair's_order": {"agree": 78, "disagree": 0}, "mean_difference": -0.105, "mean_absolute_difference_as_percent_of_the_mean_size": 1.0, "mean_absolute_difference_in_changes_between_members_as_percent_of_their_mean_size": 5.4}, "CCSD(T) against ωB97M-V": {"on_each_member's_sign": {"agree": 13, "disagree": 0}, "on_each_pair's_order": {"agree": 77, "disagree": 0, "too_close_to_tell": 1}, "mean_difference": -0.0138, "mean_absolute_difference_as_percent_of_the_mean_size": 0.8, "mean_absolute_difference_in_changes_between_members_as_percent_of_their_mean_size": 7.7}}}, {"quantity": "the threshold at 0 K of dissociative attachment, with the electron on what remains, in eV", "methods_and_checks": ["A threshold is the least energy that an electron has to bring for the parts at rest, with no barrier or resonance calculated, and a negative one means that the step gives out energy. Single points in PySCF, in a triple-zeta basis with diffuse functions (quadruple zeta for CCSD(T)), on ωB97X-D3(BJ) structures, with a shared spin–orbit shift and, unless the value is vertical, zero-point energy. A member may never have been made. Each ion has the lowest form that any start reached. Other isomers weren't searched for, and may lie lower. Thresholds of attachment aren't checked against measurements."], "members": [{"member": "e⁻ + B(CF3) → B⁻ + CF3", "ωB97M-V": 3.13, "PBE0-D3(BJ)": 2.73, "r²SCAN-D4": 2.47, "B2GP-PLYP-D3(BJ)": 3.0, "CCSD(T)": 3.12}, {"member": "e⁻ + Al(CF3) → Al⁻ + CF3", "ωB97M-V": 2.89, "PBE0-D3(BJ)": 2.35, "r²SCAN-D4": 2.19, "B2GP-PLYP-D3(BJ)": 2.7, "CCSD(T)": 2.66}, {"member": "e⁻ + Ga(CF3) → Ga⁻ + CF3", "note": "One determinant may give only part of the spin–orbit lowering of the free Ga⁻, so thresholds that produce it may be too high.", "ωB97M-V": 2.66, "PBE0-D3(BJ)": 2.3, "r²SCAN-D4": 2.16, "B2GP-PLYP-D3(BJ)": 2.58, "CCSD(T)": 2.55}, {"member": "e⁻ + In(CF3) → In⁻ + CF3", "note": "One determinant may give only part of the spin–orbit lowering of the free In⁻, so thresholds that produce it may be too high.", "ωB97M-V": 2.27, "PBE0-D3(BJ)": 1.92, "r²SCAN-D4": 1.8, "B2GP-PLYP-D3(BJ)": 2.2, "CCSD(T)": 2.17}, {"member": "e⁻ + Si(CF3) → Si⁻ + CF3", "ωB97M-V": 1.65, "PBE0-D3(BJ)": 1.28, "r²SCAN-D4": 1.13, "B2GP-PLYP-D3(BJ)": 1.5, "CCSD(T)": 1.42}, {"member": "e⁻ + Ge(CF3) → Ge⁻ + CF3", "ωB97M-V": 1.47, "PBE0-D3(BJ)": 1.16, "r²SCAN-D4": 1.02, "B2GP-PLYP-D3(BJ)": 1.38, "CCSD(T)": 1.28}, {"member": "e⁻ + Sn(CF3) → Sn⁻ + CF3", "ωB97M-V": 1.25, "PBE0-D3(BJ)": 0.94, "r²SCAN-D4": 0.8, "B2GP-PLYP-D3(BJ)": 1.15, "CCSD(T)": 1.06}, {"member": "e⁻ + P(CF3) → P⁻ + CF3", "ωB97M-V": 1.94, "PBE0-D3(BJ)": 1.84, "r²SCAN-D4": 1.79, "B2GP-PLYP-D3(BJ)": 1.87, "CCSD(T)": 1.87}, {"member": "e⁻ + As(CF3) → As⁻ + CF3", "ωB97M-V": 1.61, "PBE0-D3(BJ)": 1.5, "r²SCAN-D4": 1.43, "B2GP-PLYP-D3(BJ)": 1.55, "CCSD(T)": 1.52}, {"member": "e⁻ + Sb(CF3) → Sb⁻ + CF3", "ωB97M-V": 1.06, "PBE0-D3(BJ)": 0.94, "r²SCAN-D4": 0.88, "B2GP-PLYP-D3(BJ)": 1.02, "CCSD(T)": 0.99}, {"member": "e⁻ + Se(CF3) → Se⁻ + CF3", "ωB97M-V": 0.69, "PBE0-D3(BJ)": 0.59, "r²SCAN-D4": 0.53, "B2GP-PLYP-D3(BJ)": 0.59, "CCSD(T)": 0.62}, {"member": "e⁻ + Te(CF3) → Te⁻ + CF3", "ωB97M-V": 0.3, "PBE0-D3(BJ)": 0.19, "r²SCAN-D4": 0.13, "B2GP-PLYP-D3(BJ)": 0.23, "CCSD(T)": 0.24}], "agreement": {"margin": 0.05, "all methods": {"on_each_member's_sign": {"agree": 12, "disagree": 0}, "on_each_pair's_order": {"agree": 62, "disagree": 1, "too_close_to_tell": 3}}, "PBE0-D3(BJ) against ωB97M-V": {"on_each_member's_sign": {"agree": 12, "disagree": 0}, "on_each_pair's_order": {"agree": 63, "disagree": 0, "too_close_to_tell": 3}, "mean_difference": -0.265, "mean_absolute_difference_as_percent_of_the_mean_size": 15.2, "mean_absolute_difference_in_changes_between_members_as_percent_of_their_mean_size": 16.5}, "r²SCAN-D4 against ωB97M-V": {"on_each_member's_sign": {"agree": 12, "disagree": 0}, "on_each_pair's_order": {"agree": 62, "disagree": 1, "too_close_to_tell": 3}, "mean_difference": -0.383, "mean_absolute_difference_as_percent_of_the_mean_size": 21.9, "mean_absolute_difference_in_changes_between_members_as_percent_of_their_mean_size": 22.5}, "B2GP-PLYP-D3(BJ) against ωB97M-V": {"on_each_member's_sign": {"agree": 12, "disagree": 0}, "on_each_pair's_order": {"agree": 65, "disagree": 0, "too_close_to_tell": 1}, "mean_difference": -0.0958, "mean_absolute_difference_as_percent_of_the_mean_size": 5.5, "mean_absolute_difference_in_changes_between_members_as_percent_of_their_mean_size": 4.6}, "CCSD(T) against ωB97M-V": {"on_each_member's_sign": {"agree": 12, "disagree": 0}, "on_each_pair's_order": {"agree": 65, "disagree": 0, "too_close_to_tell": 1}, "mean_difference": -0.118, "mean_absolute_difference_as_percent_of_the_mean_size": 6.8, "mean_absolute_difference_in_changes_between_members_as_percent_of_their_mean_size": 8.0}}}]}